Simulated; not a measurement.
{"formula": "Ca5(PO4)3F", "space_group": "P6_3/m", "property": "relaxed structure and ground state", "method": {"name": "PBEsol", "program": "dft", "in_general": "The crystal is relaxed with density functional theory in a plane-wave PAW code, using PBEsol, a GGA functional, with spin. DFT starts from a learned potential's guess (PET-MAD or PET-OMat) where that lies near the starting structure, and from the starting structure too where the guess goes far. A few collinear magnetic orders are tried wherever a moment survives, and the relaxation keeps the starting symmetry unless such an order lowers it. All this is at 0 K, for perfectly ordered crystals, without zero-point energy, spin–orbit coupling, a Hubbard U or long-range dispersion forces."}, "structure": {"cell": {"a": 9.343, "c": 6.844}, "sites": [["Ca", "4f", "1/3", "2/3", 0.0007], ["Ca", "6h", 0.0039, 0.2468, 0.25], ["P", "6h", 0.3986, 0.3686, 0.25], ["O", "6h", 0.159, 0.6734, 0.25], ["O", "6h", 0.5327, 0.1234, 0.25], ["O", "12i", 0.0863, 0.3412, 0.5682], ["F", "2a", 0, 0, 0.25]], "relaxed_in": "PBEsol", "starting_structure": "a measured one from the Crystallography Open Database", "before_relaxation": {"space_group": "P6_3/m", "cell": {"a": 9.372, "c": 6.883}, "sites": [["Ca", "4f", "1/3", "2/3", 0.0011], ["Ca", "6h", 0.0071, 0.249, 0.25], ["P", "6h", 0.3984, 0.369, 0.25], ["O", "6h", 0.1575, 0.6731, 0.25], ["O", "6h", 0.5335, 0.1211, 0.25], ["O", "12i", 0.084, 0.3411, 0.5708], ["F", "2a", 0, 0, 0.25]]}}, "values": {"volume_Å3_per_atom": 12.32, "density_g_per_cm3": 3.24, "formation_energy_eV_per_atom": -3.08, "band_gap_eV": 5.62, "least_direct_gap_eV": 5.67, "magnetic_order": "none"}, "measured": ["Measured at an unlisted temperature: a = 9.372 Å and c = 6.883 Å (source paper unknown; COD 2104755). The relaxed volume is 1.2% smaller. In the measured cell, the relaxed fractional coordinates put every atom within 0.03 Å of its measured place."], "notes_on_the_results": {"notes": ["Relaxed Ca₅(PO₄)₃F: space group P6_3/m, 42 atoms in the primitive cell, 12.32 Å³ per atom, 3.24 g/cm³", "Neighbours: Ca1 has 9 O (3 at 2.38, 3 at 2.43 and 3 at 2.79 Å). Ca2 has 1 F at 2.29 Å and 6 O at 2.33 to 2.71 Å [distorted CaFO₆ pentagonal bipyramid]. P has 4 O (1 at 1.54 and 3 at 1.55 Å). O1 and O3 have 1 P at 1.54 to 1.55 Å and 3 Ca (2 at 2.33 to 2.45 and 1 at 2.71 to 2.79 Å). O2 has 1 P at 1.55 Å and 3 Ca (1 at 2.35 and 2 at 2.43 Å). F has 3 Ca at 2.29 Å. The shortest Ca–P distance is 3.03 Å and Ca–Ca 3.41 Å.", "Formation energy: −3.080 eV per atom, from fcc Ca (space group Fm-3m), black P (space group Cmce; measured enthalpies start from red P or else from white P, which lies higher), O₂ molecules and F₂ molecules.", "Magnetism: no moments survive from a start with parallel spins.", "Band gap (PBEsol): 5.62 eV, indirect, from a point near k = (0.14, 0.16, 0) to Γ. At their nearest, the two edges' k-points lie 0.20 Å⁻¹ apart. The least direct gap is 5.67 eV, at a point near k = (0.01, 0.03, 0). Here k is in the reciprocal axes of the conventional cell."]}, "run_times": {"this_calculation": ["The learned potential PET-MAD, first guess at the structure, which DFT may not use (42 atoms): 18 s on 4 vCPUs (Intel Xeon).", "PBEsol single point (42 atoms, 36 k-points, spin-polarised): 38 s on 4 vCPUs (Intel Xeon).", "PBEsol single point (42 atoms, 96 k-points): 7 s on 16 vCPUs (AMD EPYC).", "PBEsol relaxation (42 atoms, 36 k-points, 6 steps): 13 s on 16 vCPUs (AMD EPYC).", "PBEsol single point with band energies, 3 runs (42 atoms, 36 k-points): from 9 s (bands at 17 k-points) to 17 s (bands at 28 k-points) on 16 vCPUs, summing to 41 s.", "Together these used 20 vCPU-minutes."]}}